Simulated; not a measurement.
{"formula": "Hf5Al3N", "space_group": "P6_3/mcm", "property": "phonon-limited electrical resistivity", "method": {"name": "An attempt at harmonic phonons and their coupling to the electrons by linear response in r²SCAN, without spin–orbit coupling", "program": "dft", "known_error": "In our tests, several metals that have been made had an imaginary phonon in PBEsol, and of the 48 that didn't, three had one in r²SCAN."}, "values": {"resistivity_300K_microohm_cm": null}, "structure": {"cell": {"a": 8.053, "c": 5.651}, "sites": [["Hf", "4d", "1/3", "2/3", 0], ["Hf", "6g", 0.225, 0, 0.25], ["Al", "6g", 0.5962, 0, 0.25], ["N", "2b", 0, 0, 0]], "relaxed_in": "r²SCAN", "starting_structure": "a calculated one from the Materials Project"}, "ground_state": {"method": "r²SCAN", "program": "dft", "energy_above_hull_meV_per_atom": 50, "magnetic_order": "none"}, "notes_on_the_results": {"notes": ["No value is given. In r²SCAN it has an imaginary harmonic phonon, of 3.0i meV at Γ. The crystal may distort, or be held by its atoms' own motion, or the functional may be wrong. A mode this small can also come from too few k-points. Over the two modes of that frequency, Al has 55% of the atoms' mean square displacement and Hf 45%. That displacement is 57% along c and 43% in the plane of a and b. Of the mean square motion between Al and its nearest neighbours (Hf), 2% is along the bonds and the rest across them."]}, "run_times": {"this_property": ["r²SCAN single point, 2 runs (18 atoms): 10 s (36 k-points) and 25 s (324 k-points) on 4 vCPUs (AMD EPYC).", "r²SCAN relaxation (18 atoms, 175 k-points, 2 steps): 7 s on 16 vCPUs (AMD EPYC).", "r²SCAN DFPT electron–phonon coupling with its ground state, Boltzmann resistivity and Eliashberg equations, stopped early after an imaginary phonon (18 atoms, 6×6×6 k-mesh, 2×2×2 q-mesh): 9.5 min on 60 vCPUs (Intel Xeon).", "Together these used 9.6 vCPU-hours."]}}